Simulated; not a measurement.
{"formula": "YCrO4", "space_group": "I4_1/amd", "property": "surface energy and work function", "of": {"face": "(1 0 1)", "termination": "Y, with 2 O at 0.36 Å beneath it as cut"}, "method": {"name": "r²SCAN on a slab", "program": "dft", "known_error": "In our r²SCAN tests on four faces of Fe and Ni, work functions were 0.25 to 1.0 eV too low, and Fe's mean surface energy matched measurement; other magnets' are untested."}, "notes": ["The slab was started in the crystal's magnetic order, and no other was tried at the face.", "The surface stress is rough: in our test on one face of a metal, it went from 0.8 to 1.9 N/m with the mesh and the thickness.", "The moments are sizes, for each element's outermost atoms, however deep those lie. Each is within a sphere whose radius is about 0.4 of its atom's shortest bond, so a change in that bond at the face changes the value by that alone.", "The cut breaks 17.8 Y–O (2.30 to 2.43 Å) bonds per nm², for the two new faces together.", "The slab's atoms weren't shaken in DFT, so any distortion that orders the orbitals at the face may have been missed. In our tests with a U on six faces whose ions have a choice of orbitals, shaking lowered two surface energies, by 12 and 23%.", "The slab is bare and stoichiometric. A learned potential (PET-OMat) chose its cut and starting positions, from which r²SCAN relaxed it. A reconstruction may have been missed, and no other thickness was tried.", "The remaining notes are on the crystal's structure and ground state.", "Without a U, r²SCAN can turn an insulating oxide or halide with moments into a metal.", "r²SCAN can give a metal moments that are too large, or that the real one lacks, and can choose the wrong order."], "caution": "Some of these results are doubtful; see the notes after them.", "values": {"surface_energy_J_per_m2": 1.02, "work_function_eV": 3.33, "tensile_surface_stress_averaged_over_directions_N_per_m": -0.5, "outer_atoms_move_out_from_slab_middle_A": {"Y": -0.4}, "moment_within_spheres_of_topmost_atoms_μB": {"Cr": 0.83}, "their_moment_within_spheres_in_the_crystal_μB": {"Cr": 0.8}}, "structure": {"origin_choice": 2, "cell": {"a": 7.115, "c": 6.242}, "sites": [["Y", "4a", 0, 0.75, 0.125], ["Cr", "4b", 0, 0.25, 0.375], ["O", "16h", 0, 0.0665, 0.2025]], "relaxed_in": "r²SCAN", "starting_structure": "a measured one from the Crystallography Open Database", "slab": {"atoms": 36, "thickness_A": 14.1, "surface_cell": {"a": 5.92, "b": 5.92, "gamma": 106.1}}}, "ground_state": {"method": "r²SCAN", "program": "dft", "energy_above_hull_meV_per_atom": 0, "magnetic_order": "ferromagnetic"}, "notes_on_the_results": {"notes": ["In r²SCAN+U (U = 1 eV on Cr) the crystal has a gap of 0.39 eV. Here it's relaxed and cut without the U, which our slabs keep only for closed shells, or for magnets with a clear gap. The slab's d or f electrons may still have settled in other orbitals than the crystal's, which isn't checked directly.", "Another cut of this face gives 0.89 J/m².", "The remaining notes are on the crystal's structure and ground state.", "The Cr ions lie on a symmetry axis and, by a rough count from the net moment, may have their d level partly filled. Uniform strains that split it led to no clearly lower state, but no run started from a Jahn–Teller distortion that alternates from ion to ion. So r²SCAN could have missed a gap that needs such a distortion, or an order of the orbitals or charges."]}, "run_times": {"this_property": ["The learned potential PET-OMat, first guess at the structure, which DFT may not use (12 atoms): 8 s on 4 vCPUs (Intel Xeon).", "The learned potential PET-OMat, screening and relaxations of candidate slabs, 3 runs (at most 96 atoms): from 62 s (1 face) to 6.0 min (13 faces) on 16 vCPUs, summing to 8.3 min.", "r²SCAN relaxation in a fixed cell, 4 runs (36 atoms, spin-polarised, cell with vacuum): from 80 s (49 k-points, 5 steps) to 3.2 min (49 k-points, 11 steps) on 16 vCPUs (AMD EPYC), summing to 8.4 min.", "r²SCAN single point, 7 runs (spin-polarised): from 37 s (12 atoms, 1,300 k-points) to 2.1 min (36 atoms, 100 k-points, cell with vacuum) on 16 vCPUs (AMD EPYC), summing to 9.0 min.", "Together these used 6.9 vCPU-hours.", "These runs were for 4 cuts of its faces together."]}}